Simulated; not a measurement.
{"formula": "Ca3Ga2P4", "space_group": "Pnnm", "property": "infrared spectrum", "method": {"name": "r²SCAN, from the harmonic vibrations at Γ and the Born charges", "program": "dft", "known_error": "In our tests of r²SCAN on 200 measured infrared and Raman lines of 41 crystals, half of the frequencies were within 1.6% and nine in ten within 7%, soft ones worst, but no intensity was compared with a measurement."}, "notes": ["By symmetry, the optical modes are 8Ag + 8B1g + 4B2g + 4B3g, seen in Raman spectra alone; 4B1u + 9B2u + 9B3u, seen in infrared spectra alone; and 5Au, seen in neither.", "Only a few kinds of bond are examined in naming a mode's motion, so it may also stretch others.", "The lines are at their harmonic, transverse frequencies. Stability away from Γ wasn't calculated. Intensities are areas, averaged over directions and for a mole of the formula as it's written. A relative one has the largest as 100, and is null where symmetry forbids the line. Brackets give the direction of the field that is absorbed. Only the main shares of the kinetic energy are given."], "caution": "Some of these results are doubtful; see the notes after them.", "structure": {"cell": {"a": 6.474, "b": 15.304, "c": 4.01}, "sites": [["Ca", "2a", 0, 0, 0], ["Ca", "4g", 0.2856, 0.1974, 0], ["Ga", "4g", 0.1304, 0.4148, 0], ["P", "4g", 0.2333, 0.5654, 0], ["P", "4g", 0.2507, 0.836, 0]], "relaxed_in": "r²SCAN", "starting_structure": "a calculated one from the Alexandria database"}, "values": {"infrared_active_lines": 22, "strongest_line_cm-1": 276, "its_intensity_km_per_mol": 1197, "total_intensity_km_per_mol": 5081, "highest_polar_longitudinal_frequency_cm-1": 379, "lines": [{"frequency_cm-1": 54, "symmetry": "B2u (∥ b)", "relative_intensity": 0, "raman_active": false, "kinetic_energy": "Ga 48%, P 36%, Ca 16%"}, {"frequency_cm-1": 77, "symmetry": "Au", "relative_intensity": null, "raman_active": false, "kinetic_energy": "Ga 58%, P 24%, Ca 18%"}, {"frequency_cm-1": 82, "symmetry": "B2g", "relative_intensity": null, "raman_active": true, "kinetic_energy": "Ga 63%, P 20%, Ca 16%"}, {"frequency_cm-1": 83, "symmetry": "Ag", "relative_intensity": null, "raman_active": true, "kinetic_energy": "Ca 82%"}, {"frequency_cm-1": 92, "symmetry": "B3u (∥ a)", "relative_intensity": 9, "raman_active": false, "kinetic_energy": "Ca 74%"}, {"frequency_cm-1": 95, "symmetry": "B3g", "relative_intensity": null, "raman_active": true, "kinetic_energy": "Ga 83%, P 15%"}, {"frequency_cm-1": 115, "symmetry": "Ag", "relative_intensity": null, "raman_active": true, "kinetic_energy": "Ga 50%, P 31%, Ca 19%"}, {"frequency_cm-1": 115, "symmetry": "B3u (∥ a)", "relative_intensity": 4, "raman_active": false, "kinetic_energy": "Ga 57%, P 24%, Ca 19%"}, {"frequency_cm-1": 129, "symmetry": "Au", "relative_intensity": null, "raman_active": false, "kinetic_energy": "Ca 52%, P 27%, Ga 21%"}, {"frequency_cm-1": 130, "symmetry": "B1g", "relative_intensity": null, "raman_active": true, "kinetic_energy": "Ca 55%, Ga 35%"}, {"frequency_cm-1": 133, "symmetry": "B1g", "relative_intensity": null, "raman_active": true, "kinetic_energy": "Ga 61%, P 38%"}, {"frequency_cm-1": 134, "symmetry": "B2u (∥ b)", "relative_intensity": 0, "raman_active": false, "kinetic_energy": "Ca 90%"}, {"frequency_cm-1": 137, "symmetry": "Ag", "relative_intensity": null, "raman_active": true, "kinetic_energy": "Ga 53%, P 28%, Ca 19%"}, {"frequency_cm-1": 137, "symmetry": "B2g", "relative_intensity": null, "raman_active": true, "kinetic_energy": "Ca 60%, Ga 24%, P 15%"}, {"frequency_cm-1": 142, "symmetry": "B1u (∥ c)", "relative_intensity": 0, "raman_active": false, "kinetic_energy": "Ga 51%, Ca 35%"}, {"frequency_cm-1": 144, "symmetry": "B3g", "relative_intensity": null, "raman_active": true, "kinetic_energy": "Ca 74%, P 21%"}, {"frequency_cm-1": 158, "symmetry": "B3u (∥ a)", "relative_intensity": 0, "raman_active": false, "kinetic_energy": "Ca 79%"}, {"frequency_cm-1": 159, "symmetry": "B1g", "relative_intensity": null, "raman_active": true, "kinetic_energy": "Ca 50%, Ga 38%"}, {"frequency_cm-1": 165, "symmetry": "B3u (∥ a)", "relative_intensity": 0, "raman_active": false, "kinetic_energy": "Ca 63%, P 26%"}, {"frequency_cm-1": 166, "symmetry": "B2u (∥ b)", "relative_intensity": 0, "raman_active": false, "kinetic_energy": "Ca 58%, P 21%, Ga 20%"}, {"frequency_cm-1": 172, "symmetry": "B1u (∥ c)", "relative_intensity": 0, "raman_active": false, "kinetic_energy": "Ca 90%"}, {"frequency_cm-1": 180, "symmetry": "Au", "relative_intensity": null, "raman_active": false, "kinetic_energy": "Ca 89%"}, {"frequency_cm-1": 181, "symmetry": "B1g", "relative_intensity": null, "raman_active": true, "kinetic_energy": "P 49%, Ca 41%"}, {"frequency_cm-1": 191, "symmetry": "Ag", "relative_intensity": null, "raman_active": true, "kinetic_energy": "P 53%, Ga 32%, Ca 15%"}, {"frequency_cm-1": 199, "symmetry": "B2u (∥ b)", "relative_intensity": 2, "raman_active": false, "kinetic_energy": "Ca 51%, P 48%"}, {"frequency_cm-1": 200, "symmetry": "B3u (∥ a)", "relative_intensity": 52, "raman_active": false, "kinetic_energy": "P 65%, Ca 30%"}, {"frequency_cm-1": 213, "symmetry": "B1g", "relative_intensity": null, "raman_active": true, "kinetic_energy": "P 51%, Ca 27%, Ga 22%"}, {"frequency_cm-1": 214, "symmetry": "Ag", "relative_intensity": null, "raman_active": true, "kinetic_energy": "Ca 57%, P 25%, Ga 18%"}, {"frequency_cm-1": 220, "symmetry": "B2u (∥ b)", "relative_intensity": 21, "raman_active": false, "kinetic_energy": "Ca 50%, P 27%, Ga 23%"}, {"frequency_cm-1": 241, "symmetry": "B2g", "relative_intensity": null, "raman_active": true, "kinetic_energy": "P 88%"}, {"frequency_cm-1": 244, "symmetry": "B3g", "relative_intensity": null, "raman_active": true, "kinetic_energy": "P 82%, Ca 17%"}, {"frequency_cm-1": 252, "symmetry": "B2u (∥ b)", "relative_intensity": 20, "raman_active": false, "kinetic_energy": "Ca 82%"}, {"frequency_cm-1": 258, "symmetry": "B3u (∥ a)", "relative_intensity": 0, "raman_active": false, "kinetic_energy": "Ca 79%, Ga 18%"}, {"frequency_cm-1": 264, "symmetry": "B1u (∥ c)", "relative_intensity": 47, "raman_active": false, "kinetic_energy": "P 82%", "motion": "stretches Ga–P"}, {"frequency_cm-1": 264, "symmetry": "Au", "relative_intensity": null, "raman_active": false, "kinetic_energy": "P 77%", "motion": "stretches Ga–P"}, {"frequency_cm-1": 270, "symmetry": "B2g", "relative_intensity": null, "raman_active": true, "kinetic_energy": "P 77%", "motion": "stretches Ga–P"}, {"frequency_cm-1": 270, "symmetry": "B3g", "relative_intensity": null, "raman_active": true, "kinetic_energy": "P 81%", "motion": "stretches Ga–P"}, {"frequency_cm-1": 276, "symmetry": "B1u (∥ c)", "relative_intensity": 100, "raman_active": false, "kinetic_energy": "P 61%, Ca 37%"}, {"frequency_cm-1": 277, "symmetry": "Au", "relative_intensity": null, "raman_active": false, "kinetic_energy": "P 68%, Ca 30%"}, {"frequency_cm-1": 278, "symmetry": "B2u (∥ b)", "relative_intensity": 86, "raman_active": false, "kinetic_energy": "P 74%, Ga 21%", "motion": "stretches Ga–P"}, {"frequency_cm-1": 291, "symmetry": "Ag", "relative_intensity": null, "raman_active": true, "kinetic_energy": "P 77%, Ga 23%", "motion": "stretches Ga–P"}, {"frequency_cm-1": 292, "symmetry": "B3u (∥ a)", "relative_intensity": 20, "raman_active": false, "kinetic_energy": "P 79%", "motion": "stretches Ga–P"}, {"frequency_cm-1": 311, "symmetry": "B2u (∥ b)", "relative_intensity": 2, "raman_active": false, "kinetic_energy": "P 68%, Ga 31%", "motion": "stretches Ga–P"}, {"frequency_cm-1": 312, "symmetry": "B1g", "relative_intensity": null, "raman_active": true, "kinetic_energy": "P 81%, Ga 16%", "motion": "stretches Ga–P"}, {"frequency_cm-1": 317, "symmetry": "B3u (∥ a)", "relative_intensity": 28, "raman_active": false, "kinetic_energy": "P 78%, Ga 21%", "motion": "stretches Ga–P"}, {"frequency_cm-1": 324, "symmetry": "Ag", "relative_intensity": null, "raman_active": true, "kinetic_energy": "P 92%", "motion": "stretches Ga–P"}, {"frequency_cm-1": 339, "symmetry": "B2u (∥ b)", "relative_intensity": 21, "raman_active": false, "kinetic_energy": "P 80%", "motion": "stretches Ga–P"}, {"frequency_cm-1": 339, "symmetry": "B1g", "relative_intensity": null, "raman_active": true, "kinetic_energy": "P 85%", "motion": "stretches Ga–P"}, {"frequency_cm-1": 343, "symmetry": "Ag", "relative_intensity": null, "raman_active": true, "kinetic_energy": "P 85%", "motion": "stretches Ga–P"}, {"frequency_cm-1": 351, "symmetry": "B1g", "relative_intensity": null, "raman_active": true, "kinetic_energy": "P 73%, Ca 21%", "motion": "stretches Ga–P"}, {"frequency_cm-1": 368, "symmetry": "B3u (∥ a)", "relative_intensity": 9, "raman_active": false, "kinetic_energy": "P 73%", "motion": "stretches Ga–P"}]}, "ground_state": {"method": "r²SCAN", "program": "dft", "energy_above_hull_meV_per_atom": 0, "magnetic_order": "none"}, "notes_on_the_results": {"notes": ["The second strongest line, at 278 cm⁻¹, is 86% as strong as the strongest, so a small error could make them change places.", "The Born charges, as means over directions and each element's atoms, are 2.39 for Ca, 2.27 for Ga and −2.93 for P. A line's dipole needn't follow from the mean Born charges, since their principal values run from 1.48 to 3.27 for Ca, from 1.70 to 2.69 for Ga and from −3.58 to −2.41 for P.", "The remaining notes are on the crystal's structure and ground state.", "At its size, the gap in r²SCAN is typically 20 to 40% too narrow, by our tests, and can be under half the real one."]}, "run_times": {"this_property": ["r²SCAN DFPT Γ-point phonons, permittivity and Born charges with their ground state (18 atoms, 56 k-points, 416-point k-mesh for the density and further k-points of its own for the field's response): 11 min on 16 vCPUs (Intel Xeon)."]}}